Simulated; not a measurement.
{"formula": "Zr3Rh2Au", "space_group": "P4/mmm", "property": "electric field gradients and quadrupole couplings", "method": {"name": "r²SCAN", "program": "dft", "known_error": "In our tests on 74 crystals, 83 quadrupole couplings of various elements lay typically 10% from the measured ones, and within 25% four times in five, though small ones can be far off."}, "notes": ["The gradients are for atoms at rest. Vzz is the tensor's principal value of largest size. A coupling is the size of eQVzz/h, for the isotope's tabulated quadrupole moment Q (Stone, IAEA, INDC(NDS)-0833, 2021). A site's number counts its element's sites in the structure's order. The gradients are calculated with harder PAW data than usual, which can change the gradients at elements other than Au by about a tenth.", "Spin–orbit coupling is left out, which can move the gradients at and beside Au. In our tests it moved some heavy elements' by next to nothing, and Bi's in Bi₂Se₃ by over half."], "caution": "Some of these results are doubtful; see the notes after them.", "values": {"sites": {"Zr1": {"Vzz_1e21_V_per_m2": -0.08, "asymmetry": 0.0, "isotope": "91Zr", "quadrupole_coupling_size_MHz": 0.32, "highest_NQR_line_MHz": 0.096}, "Zr2": {"Vzz_1e21_V_per_m2": null}, "Rh": {"Vzz_1e21_V_per_m2": null}}}, "structure": {"cell": {"a": 3.258, "c": 10.408}, "sites": [["Zr", "1a", 0, 0, 0], ["Zr", "2g", 0, 0, 0.3171], ["Rh", "2h", 0.5, 0.5, 0.1559], ["Au", "1d", 0.5, 0.5, 0.5]], "relaxed_in": "r²SCAN", "starting_structure": "a calculated one from the Alexandria database"}, "ground_state": {"method": "r²SCAN", "program": "dft", "energy_above_hull_meV_per_atom": 88, "magnetic_order": "none"}, "notes_on_the_results": {"notes": ["In 10²¹ V/m², Vzz comes out as +0.11 (asymmetry 0.00) at Zr2 and −0.27 (asymmetry 0.00) at Rh. That isn't given as a value, since it changes much with the k-points.", "At Au, a coarser mesh of k-points changes the gradient by 24%.", "By Löwdin's projections, Au's d orbitals hold 9.56 electrons, and dxy + dx²−y² − (dxz + dyz)/2 − dz² is +0.02, with z along the axis of Vzz. These counts move charge from anions to cations, so they compare only between sites with like neighbours, and to about 0.03 electron. A positive imbalance makes Vzz more positive, but uneven p orbitals, which aren't counted, often outweigh it.", "At Zr1, a coarser mesh of k-points may change the gradient by up to a quarter, or by 0.04 × 10²¹ V/m² where it is small."]}, "run_times": {"this_property": ["r²SCAN single point with electric field gradients (6 atoms, 3,528 k-points, 800 eV cutoff): 27 s on 16 vCPUs (AMD EPYC).", "r²SCAN single point with electric field gradients (6 atoms, 1,600 k-points, 800 eV cutoff): 34 s on 4 vCPUs (AMD EPYC).", "r²SCAN single point (6 atoms, 768 k-points): 9 s on 4 vCPUs (AMD EPYC).", "Together these used 10 vCPU-minutes."]}}